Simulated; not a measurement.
{"material": "amorphous Si₈₃La₁₇ oxynitride with 66% N", "family": "silicate glasses and oxynitrides", "design": {"base": "Si", "second": "La", "second_percent": 17, "third": null, "third_percent": 0, "fourth": null, "fourth_percent": 0, "nitrogen": 66}, "nominal_atomic_percent": {"La": 6.97, "N": 38.95, "O": 20.06, "Si": 34.02}, "method": "One cell of this glass, which learned potentials quenched from the melt and DFT then relaxed. One cell's values scatter about the glass's. Springs kept the hot anions from pairing. So fast a quench leaves more disorder than a real glass has, and the composition may really crystallise or unmix. VASP then calculated the cells in r²SCAN+rVV10 at one k-point, without spin. A cell counts as relaxed if no force is over 0.15 eV/Å. A learned potential proposes how the ions follow a strain or a field, and directions in which it slides are pinned. That can leave one cell's modulus a fifth too high. The moduli are Voigt's averages, an upper bound. Neighbours are counted within 1.32 times the cation's usual distance to its three nearest anions, and their means are over the cations. The mean bond length averages each kind of bond's median. The formation energy is from the elements' crystals and molecules, whose runs had their own cutoff and k-meshes, with no correction. The electrons' responses are plain r²SCAN's. The spectrum is of independent electrons on a finer mesh, with the empty bands raised by HSE06's shift. Tauc's line is fitted where α is 30,000 to 200,000 per cm, and no gap is given where it ends well below the cells' lowest transitions. The index is at 633 nm, from ε∞ in a finite field, with that spectrum's dispersion.", "check_against_measurements": {"summary": "Against measurements on dense films and bulk glasses of oxides and oxynitrides, this method's mean error, and its root-mean-square error in a change, were: density 1% low and 5% (45 cases); Young's modulus 18% low and 21% (29 cases); index 1% high and 3% (34 cases); dielectric constant κ 3% low and 37% (76 cases); Tauc gap 13% low and 23% (31 cases, and 1 with no value). Over amorphous materials of all sorts, they were 1% high and 2% for 50 bond lengths, and 1% high and 13% for 53 coordination numbers. No formation energy or thermal conductivity was compared.", "properties": {"density": {"bar": "met", "least_change_taken_as_resolved": "12%"}, "Young's modulus": {"bar": "missed, with an error in a change of 21% (23% among films), against a bar of 11% and 64% for predicting no change", "least_change_taken_as_resolved": "26%"}, "refractive index": {"bar": "missed, with an error in a change of 4.1% among films, against a bar of 3.5% and 19% for predicting no change", "least_change_taken_as_resolved": "7%"}, "dielectric constant κ": {"bar": "missed, with an error in a change of 37% (45% among films), against a bar of 15% and 90% for predicting no change", "least_change_taken_as_resolved": "57%"}, "Tauc gap": {"bar": "missed, with an error in a change of 23%, against a bar of 9% and 39% for predicting no change", "least_change_taken_as_resolved": "26%"}, "mean bond length": {"bar": "missed, with an error in a change of 2.7% among films, against a bar of 2% and 22% for predicting no change", "least_change_taken_as_resolved": "4%"}, "mean coordination number": {"bar": "missed, with an error in a change of 13% (15% among films), against a bar of 10% and 69% for predicting no change", "least_change_taken_as_resolved": "17%"}}}, "atoms_in_the_cell": {"La": 7, "N": 39, "O": 20, "Si": 34}, "density_g_per_cm3": 3.651, "youngs_modulus_gpa": 128.128, "mean_coordination": 4.537, "mean_bond_length_angstrom": 1.962, "formation_energy_ev_per_atom": -1.769, "static_dielectric_constant": 12.178, "refractive_index": 1.97, "tauc_gap_ev": 4.289, "bulk_modulus_gpa": 91.472, "shear_modulus_gpa": 50.582, "electronic_dielectric_constant": 3.77, "hse06_gap_between_levels_at_gamma_ev": 3.57, "failures": [], "structure_from_the_learned_potential": {"cubic_cell_side_angstrom": 10.85, "positions_angstrom": {"La": [[8.089, 2.182, 1.906], [3.647, 3.426, 6.971], [5.274, 6.928, 4.944], [1.14, 6.533, 9.743], [8.466, 8.391, 2.539], [9.149, 1.433, 8.521], [5.264, 8.62, 8.814]], "N": [[1.923, 8.843, 9.928], [4.339, 7.205, 2.697], [3.03, 10.12, 6.654], [1.683, 4.924, 7.622], [8.325, 4.326, 5.18], [9.993, 3.293, 6.78], [3.446, 7.205, 6.884], [5.177, 4.706, 8.988], [2.016, 2.769, 0.918], [3.525, 8.899, 4.588], [5.896, 4.387, 0.543], [10.533, 6.902, 1.12], [6.242, 9.0, 1.225], [1.09, 7.725, 6.341], [3.257, 1.49, 8.193], [10.395, 8.081, 8.564], [9.687, 6.217, 6.212], [6.757, 2.339, 6.846], [5.739, 0.042, 8.223], [5.654, 0.116, 5.388], [10.026, 5.018, 8.61], [5.596, 4.733, 6.101], [9.273, 1.91, 4.058], [0.314, 4.52, 0.274], [1.546, 5.251, 2.585], [8.623, 4.576, 1.914], [9.722, 10.558, 2.265], [0.671, 10.781, 8.018], [3.698, 0.927, 4.217], [1.376, 0.019, 0.779], [5.993, 0.807, 2.482], [10.45, 1.748, 0.766], [7.677, 5.037, 7.884], [0.471, 2.601, 9.029], [8.395, 5.857, 10.617], [7.869, 3.194, 9.833], [1.035, 1.228, 3.33], [10.01, 9.925, 10.214], [1.463, 8.034, 3.054]], "O": [[3.05, 5.132, 0.156], [1.767, 1.601, 6.03], [0.136, 4.03, 4.489], [8.069, 0.071, 6.701], [7.606, 6.88, 4.359], [6.047, 2.73, 4.263], [7.398, 0.477, 0.294], [9.188, 8.709, 6.37], [10.276, 10.539, 5.024], [6.051, 7.045, 7.405], [6.725, 6.577, 1.809], [5.214, 2.118, 9.949], [10.05, 6.515, 3.63], [7.894, 9.663, 4.284], [4.905, 6.941, 10.79], [2.328, 5.563, 5.121], [2.626, 3.267, 4.251], [3.967, 10.625, 10.282], [3.372, 9.326, 1.581], [7.589, 8.578, 9.322]], "Si": [[8.892, 5.999, 4.697], [2.628, 8.535, 6.12], [1.608, 4.534, 4.101], [6.18, 3.402, 9.93], [9.734, 5.415, 0.878], [0.318, 3.896, 7.98], [10.266, 0.587, 3.657], [9.102, 4.854, 7.004], [7.322, 5.272, 1.05], [4.666, 5.32, 10.578], [4.533, 0.874, 9.114], [3.067, 8.339, 2.924], [10.313, 7.684, 6.814], [0.551, 6.788, 2.597], [0.513, 2.857, 10.651], [1.248, 1.466, 1.659], [2.656, 9.892, 0.234], [9.693, 3.181, 5.037], [0.599, 9.548, 9.101], [2.088, 0.552, 7.358], [6.085, 5.443, 7.606], [4.019, 10.424, 5.248], [10.462, 10.816, 0.774], [6.701, 3.488, 5.609], [9.103, 8.684, 9.492], [6.334, 10.634, 1.251], [2.226, 1.684, 4.439], [5.416, 7.564, 1.483], [8.804, 10.011, 5.528], [2.056, 6.252, 6.585], [6.464, 0.678, 6.809], [1.859, 4.441, 1.153], [8.489, 4.748, 9.348], [5.428, 1.205, 3.986]]}}, "structure_relaxed_by_dft": {"cubic_cell_side_angstrom": 10.83, "positions_angstrom": {"La": [[8.065, 2.189, 1.925], [3.665, 3.409, 6.961], [5.271, 6.918, 4.907], [1.123, 6.507, 9.714], [8.458, 8.377, 2.523], [9.136, 1.383, 8.579], [5.243, 8.606, 8.789]], "N": [[1.93, 8.816, 9.894], [4.307, 7.186, 2.679], [3.017, 10.108, 6.648], [1.692, 4.905, 7.62], [8.311, 4.309, 5.174], [9.984, 3.273, 6.77], [3.449, 7.197, 6.883], [5.173, 4.708, 8.96], [2.017, 2.768, 0.932], [3.506, 8.88, 4.58], [5.886, 4.383, 0.541], [10.506, 6.903, 1.122], [6.228, 8.986, 1.2], [1.084, 7.71, 6.342], [3.233, 1.499, 8.195], [10.368, 8.057, 8.552], [9.672, 6.202, 6.196], [6.66, 2.352, 6.85], [5.715, 0.039, 8.205], [5.652, 0.1, 5.372], [10.017, 5.001, 8.598], [5.586, 4.741, 6.069], [9.268, 1.906, 4.049], [0.307, 4.513, 0.285], [1.553, 5.267, 2.58], [8.6, 4.587, 1.931], [9.709, 10.53, 2.27], [0.65, 10.764, 8.005], [3.703, 0.925, 4.204], [1.374, 0.016, 0.764], [5.987, 0.813, 2.451], [10.423, 1.74, 0.761], [7.665, 5.022, 7.87], [0.481, 2.583, 9.022], [8.378, 5.86, 10.602], [7.861, 3.193, 9.824], [1.037, 1.219, 3.326], [9.988, 9.89, 10.205], [1.441, 8.06, 3.046]], "O": [[3.043, 5.122, 0.14], [1.776, 1.606, 6.016], [0.156, 4.018, 4.482], [8.063, 0.115, 6.683], [7.587, 6.862, 4.345], [6.07, 2.712, 4.237], [7.415, 0.478, 0.271], [9.153, 8.698, 6.38], [10.265, 10.51, 5.024], [6.052, 7.045, 7.383], [6.695, 6.576, 1.811], [5.204, 2.114, 9.937], [10.04, 6.514, 3.629], [7.88, 9.648, 4.276], [4.889, 6.935, 10.756], [2.339, 5.548, 5.121], [2.643, 3.265, 4.21], [3.965, 10.603, 10.265], [3.373, 9.312, 1.574], [7.558, 8.57, 9.314]], "Si": [[8.878, 5.984, 4.686], [2.62, 8.519, 6.12], [1.623, 4.533, 4.085], [6.173, 3.396, 9.908], [9.716, 5.413, 0.888], [0.324, 3.872, 7.968], [10.252, 0.577, 3.655], [9.09, 4.834, 6.989], [7.302, 5.275, 1.057], [4.661, 5.308, 10.549], [4.518, 0.874, 9.096], [3.052, 8.331, 2.92], [10.285, 7.666, 6.806], [0.549, 6.797, 2.592], [0.512, 2.85, 10.639], [1.261, 1.455, 1.658], [2.649, 9.866, 0.224], [9.69, 3.169, 5.036], [0.593, 9.521, 9.086], [2.075, 0.556, 7.357], [6.08, 5.441, 7.577], [4.013, 10.401, 5.238], [10.441, 10.79, 0.777], [6.684, 3.485, 5.598], [9.077, 8.631, 9.502], [6.334, 10.616, 1.222], [2.233, 1.687, 4.424], [5.388, 7.561, 1.471], [8.786, 9.998, 5.527], [2.064, 6.236, 6.589], [6.438, 0.681, 6.797], [1.857, 4.439, 1.155], [8.48, 4.745, 9.335], [5.431, 1.188, 3.968]]}}, "run_times": ["melt and quench on the learned potential PET-MAD-S 1.6 (with VASP's single points, to correct its pressure), 6 runs (100 atoms): 5,466 to 6,110 s each on 4 vCPUs (AMD EPYC, Intel Xeon).", "r²SCAN+rVV10 relaxation in VASP, 6 runs (100 atoms): 366 to 1,448 s each on 16 vCPUs (AMD EPYC, Intel Xeon).", "r²SCAN response to a field in VASP, 4 runs (100 atoms): 1,220 to 3,345 s each on 16 vCPUs (AMD EPYC, Intel Xeon).", "r²SCAN+rVV10 force constants in VASP, 4 runs (100 atoms): 576 to 861 s each on 16 vCPUs (AMD EPYC, Intel Xeon).", "r²SCAN+rVV10 elastic constants in VASP, 6 runs (100 atoms): 961 to 1,988 s each on 16 vCPUs (AMD EPYC, Intel Xeon).", "HSE06 levels in VASP, 4 runs (100 atoms): 222 to 311 s each on 16 vCPUs (AMD EPYC).", "r²SCAN optical spectrum in VASP, 4 runs (100 atoms): 490 to 1,021 s each on 16 vCPUs (AMD EPYC, Intel Xeon)."]}